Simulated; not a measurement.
{"molecule": "AlH3(NMe3)", "what": "The cross section and rate for the ionisation of trihydrido(trimethylamine)aluminium by electrons, with its polarisability, in the gas", "formula": "C3H12AlN", "ligands": {"NMe3": "trimethylamine"}, "about": "Each species is calculated as one molecule in vacuum, in its lowest form found. Molecules are chosen to fill series, and some have never been made.", "series": ["The ions of MH3(NMe3), in the gas", "The ions of Al(NMe3)X3, in the gas", "The ions of AlH3L (L neutral), in the gas", "The ions of AlHₙ(NMe3), in the gas"], "method": {"structure": "The lowest form found of the neutral, a singlet, from starts that the learned potential OrbMol-v2 proposed. It was relaxed in ωB97X-D3(BJ), in PySCF.", "cross_section": "The binary-encounter-Bethe (BEB) model of Kim and Rudd (Phys. Rev. A 50, 3954), a formula with no fitted constant, on the binding and kinetic energies of Hartree–Fock orbitals from PySCF 2.15.1. Those are in def2-TZVP. The level with the largest share (98%) of the orbital that ωB97X-D3(BJ)'s ion lacks is moved to ωB97M-V's vertical ionisation energy, as is any that lies above that, and the others keep Hartree–Fock's energies, which are often too deep. The rates depend strongly on those levels, so they're rougher than the peak. It's the total over all the ions that a collision gives, but leaves out excitation followed by autoionisation. Orbitals of like energies are listed together. Atoms beyond Ne have that basis uncontracted, and SBKJC core potentials, after Huo and Kim (Chem. Phys. Lett. 319, 576). Ionisation from those cores is left out.", "on_G₀W₀'s_levels": "The same sum, on ωB97X-D3(BJ)'s orbitals in that basis, with their binding energies from PySCF's G₀W₀ (density-fitted, by analytic continuation), and with no level moved. Each estimates a band of the photoelectron spectrum, without spin–orbit coupling, though beyond about 20 eV a real band often breaks up into satellites. Levels that DFT puts deeper than 40 eV only keep DFT's energies, and are marked so. A level's make-up is Löwdin's, in the free atoms' orbitals.", "dipole_and_polarisability": "ωB97M-V without its VV10 term, in PySCF, with all electrons in x2c-TZVPPall and diffuse functions. The polarisability is the electronic part alone, from the dipole in small static fields."}, "checks_against_measurements": ["On 13 measured peak cross sections of main-group molecules (etchants, CO2 and halides of Si, Ga, Ge and Sn), BEB on Hartree–Fock's levels is off by a mean of 1.54 Å² (20.6%), and it misses the limits that were set beforehand (20% in values, 50% in their differences, and 85% of those with the right sign). Its mean signed error is -9.8%, and its largest is 3.71 Å². Its differences between related molecules are 38% off, and 10 of the 11 that are clearly not zero have the right sign. On those 13, BEB on G₀W₀'s levels is off by 22.7%, and misses the limits too. On 7 more (alcohols, oxides of nitrogen and C2H2), which are too few to judge, the two are off by 12.5% and 20.6%, or 16.1% and 19.5% with a rough value for SiMe4.", "The rates, and the cross sections away from the peak, aren't checked.", "On 240 measured photoelectron bands up to 20 eV, of 50 small closed-shell molecules with no metal (matched in order), G₀W₀ is off by a mean of 0.24 eV (1.6%) and at most 1.0 eV, which passes the limit of 3% that was set beforehand. On 58 measured first bands of closed shells, many with heavy atoms, G₀W₀ is off by a mean of 0.15 eV (1.3%) and at most 0.5 eV, which passes the limit of 3% that was set beforehand. Radicals' aren't checked.", "On 16 measured polarisabilities (of hydrides, halides, three metallocenes and OsO4), ωB97M-V is off by a mean of 0.31 Å³ (3.6%), which passes the limit of 6% that was set beforehand, as do its trends. It had no case like this one, so this counts as unchecked."], "vertical_ionisation_energy_eV": {"ωB97M-V": 9.79, "PBE0-D3(BJ)": 9.52, "r²SCAN-D4": 9.38, "B2GP-PLYP-D3(BJ)": 9.73, "CCSD(T)": 9.89}, "Hartree–Fock_orbitals_[binding_eV,kinetic_eV,electrons]": [[10.4, 13.0, 4, "moved to the ionisation energy"], [12.1, 33.3, 2], [14.2, 16.8, 2], [14.8, 35.3, 4], [15.1, 29.6, 2], [16.0, 27.8, 4], [18.3, 31.2, 4], [19.4, 26.2, 2], [23.3, 38.2, 2], [27.0, 36.9, 4], [35.0, 46.4, 2], [307.0, 435.9, 6], [425.3, 601.9, 2]], "BEB_cross_section_Å²": {"10 eV": 0.0898, "12 eV": 0.971, "15 eV": 2.45, "20 eV": 5.66, "30 eV": 10.3, "50 eV": 13.9, "70 eV": 14.5, "100 eV": 13.9, "200 eV": 10.8, "500 eV": 6.2, "1000 eV": 3.73}, "its_peak": {"eV": 69, "Å²": 14.5}, "BEB_rate_coefficient_for_Maxwellian_electrons_m³_per_s": {"kT = 2 eV": {"value": 4.6e-16, "with_the_methods'_highest_and_lowest_ionisation_energies": [4.3e-16, 5.9e-16]}, "kT = 3 eV": {"value": 3.5e-15, "with_the_methods'_highest_and_lowest_ionisation_energies": [3.3e-15, 4.1e-15]}, "kT = 5 eV": {"value": 2.1e-14, "with_the_methods'_highest_and_lowest_ionisation_energies": [2.1e-14, 2.3e-14]}, "kT = 10 eV": {"value": 1.1e-13, "with_the_methods'_highest_and_lowest_ionisation_energies": [1e-13, 1.1e-13]}}, "on_G₀W₀'s_levels": {"G₀W₀_levels_[binding_eV,kinetic_eV,electrons,make-up]": [[10.1, 13.2, 4, "67% H 1s, 30% Al 3p"], [11.2, 35.6, 2, "44% N 2p, 33% H 1s"], [13.5, 15.8, 2, "49% H 1s, 34% Al 3s"], [14.0, 35.5, 4, "51% C 2p, 30% H 1s"], [14.3, 30.3, 2, "58% C 2p, 40% H 1s"], [15.2, 28.5, 4, "60% C 2p, 34% H 1s"], [17.1, 32.2, 4, "49% C 2p, 23% H 1s"], [17.8, 25.8, 2, "42% C 2p, 29% N 2p"], [21.0, 39.1, 2, "35% H 1s, 25% C 2s"], [24.1, 38.0, 4, "46% C 2s, 29% H 1s"], [30.0, 47.2, 2, "44% N 2s, 24% C 2s"], [281.0, 435.5, 6, "99% C 1s", "DFT's"], [394.1, 601.4, 2, "100% N 1s", "DFT's"]], "BEB_cross_section_Å²": {"12 eV": 0.848, "15 eV": 2.51, "20 eV": 6.13, "30 eV": 11.2, "50 eV": 15.0, "70 eV": 15.5, "100 eV": 14.8, "200 eV": 11.5, "500 eV": 6.59, "1000 eV": 3.96}, "its_peak": {"eV": 68, "Å²": 15.5}, "BEB_rate_coefficient_for_Maxwellian_electrons_m³_per_s": {"kT = 2 eV": 4.3e-16, "kT = 3 eV": 3.5e-15, "kT = 5 eV": 2.2e-14, "kT = 10 eV": 1.1e-13}, "agreement": "Its first level, at 10.09 eV, is 3% above ωB97M-V's vertical ionisation energy. Its peak is 7% above that on Hartree–Fock's levels, and its rate at kT = 3 eV is within 1% of theirs."}, "in_ωB97M-V": {"dipole_moment_D": 5.27, "mean_polarisability_Å³": 11.9}, "atoms_in_ωB97X-D3(BJ)_Å": "Al 0.000 0.000 0.000; H -0.174 0.934 -1.294; H 1.361 -0.845 0.107; H -1.329 -0.687 0.584; C -0.831 2.317 1.488; N 0.338 1.419 1.432; C 0.527 0.742 2.728; C 1.549 2.176 1.066; H -0.973 2.785 0.504; H -0.686 3.099 2.253; H -1.726 1.727 1.729; H 0.713 1.478 3.529; H -0.373 0.159 2.965; H 1.382 0.056 2.654; H 1.398 2.645 0.084; H 1.765 2.955 1.818; H 2.399 1.484 0.998", "run_times": ["ωB97X-D3(BJ) relaxations of a neutral species, with its vibrations, and its single points in four functionals and with spin–orbit coupling, and its ions at that structure, its Hartree–Fock orbitals and its dipole in small fields, in PySCF (17 atoms): 757 s on 4 vCPUs (AMD EPYC).", "ωB97X-D3(BJ) single points of a neutral and its cation, with the neutral's Hartree–Fock orbitals and G0W0 levels, in PySCF (17 atoms): 72 s on 4 vCPUs (Intel Xeon)."]}